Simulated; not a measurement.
{"formula": "CdSe", "space_group": "P6_3mc", "property": "point defect", "of": {"defect": "Cd on Se's site"}, "method": {"name": "HSE06 supercell at one k-point, with the atoms relaxed from where r²SCAN+rVV10 left them after a search in PBEsol, and corrected for its size, with r²SCAN+rVV10's changes of energy in a larger supercell of 96 atoms", "program": "VASP 6.6.1, with our DFT code for the band gap and the permittivities, and pydefect 0.10.1 for the correction", "known_error": "This sort of defect wasn't checked systematically, but donors' levels deeper than 0.1 eV were 0.3 eV from measured ones on average, and anion vacancies' 0.5 eV; those tests had no larger supercell and no relaxation in the hybrid."}, "notes": ["Charges from +2 to −4 were calculated, in a supercell of 48 atoms whose images lie 11.1 Å apart. There, at one mean-value k-point, away from Γ, VASP relaxed 29 defect structures with PBEsol, and then, with r²SCAN+rVV10, the best at each charge that the defect held. A relaxation stops, often at its first step in the second functional, once it is predicted to gain under 4 meV more in the first or 8 meV in the second, and that gain is counted. One that runs out of steps may have up to 50 meV left. The size correction (after Kumagai and Oba) uses a static permittivity of 9.4 to 9.9 by axis.", "Only the nearest neighbours are listed, so longer bonds may be left out."], "caution": "The crystal's structure or ground state is in some doubt; see the notes after the results.", "values": {"host_band_gap_eV": 1.58, "stable_charges": null, "transition_levels": [{"charges": "+2/+1", "above_valence_band_eV": null, "below_conduction_band_eV": null}, {"charges": "+1/0", "above_valence_band_eV": null, "below_conduction_band_eV": null}]}, "structure": {"cell": {"a": 4.317, "c": 7.042}, "sites": [["Cd", "2b", "1/3", "2/3", 0], ["Se", "2b", "1/3", "2/3", 0.3757]], "relaxed_in": "r²SCAN+rVV10", "starting_structure": "a measured one from the Crystallography Open Database"}, "ground_state": {"method": "r²SCAN+rVV10", "program": "our DFT code", "energy_above_hull_meV_per_atom": 0, "magnetic_order": "none"}, "notes_on_the_results": {"notes": ["VASP then relaxed the perfect cell and six of the defect's structures in HSE06, on the same lattice but without dispersion forces. The perfect cell's atoms hardly moved. The valence-band top is the perfect cell's highest level, moved by r²SCAN's step from its k-point to the true top, and the gap of 1.6 eV is HSE06's by our DFT code.", "With r²SCAN+rVV10, VASP also relaxed the states that are stable or nearly so in a larger supercell, of 96 atoms whose images lie 14.1 Å apart, and corrected them likewise. That changed their energies by −0.01 eV at +2 and +0.08 eV at 0. HSE06 wasn't run in that cell, and its energies at those charges are given the same changes.", "As the Fermi level rises through the gap, the defect's charge seems to go from +2 to +1, then 0. (+2/+1) isn't settled: at a charge of +1, the search for a trapped electron found only one that has at most a quarter of its orbital on any one atom, and whose depth this method can't give. Such a carrier can still be a small polaron that one atom shares with its neighbours. By r²SCAN or r²SCAN+rVV10, with the self-interaction taken out, most that we examined had over two thirds of their orbital on seven atoms. (+1/0) isn't settled: at a charge of +1, the search for a trapped electron found only one that has at most a quarter of its orbital on any one atom, and whose depth this method can't give. It isn't known whether the defect can turn negative.", "Counting from the valence-band top, the study from r²SCAN+rVV10's energies, in the same gap, has (+2/0) unsettled at 1.30 eV. Not all of that study's levels are settled.", "At a charge of +2, it has 4 Cd at 3.12 to 3.18 Å, where Se had 4 Cd at 2.64 Å.", "At a charge of 0 it can rearrange, but the best such structure that was found misses being stable by 0.02 eV where it comes nearest: it has 4 Cd at 2.83 to 3.00 Å, where Se had 4 Cd at 2.64 Å, and lies 0.7 Å off the site, and 2 Cd atoms have moved 0.7 to 0.9 Å off their sites.", "The defect's own relaxation in HSE06 gained 0.02 eV at +2, 0.02 eV at 0, 0.01 eV at −1, 0.02 eV at −2 and 0.02 eV at −3.", "These further numbers aren't settled. A state at a charge of +1 isn't counted, since a carrier is held only weakly or loosely, and a distortion that wasn't calculated might trap it. If it is counted, then by HSE06's own states, at +2, +1, 0, −1, −2 and −3, (+2/+1) lies 0.07 eV below the conduction-band bottom, and (+1/0) lies 0.01 eV inside the conduction band.", "The remaining notes are on the crystal's structure and ground state.", "At its size, the gap in r²SCAN+rVV10 is typically 20 to 40% too narrow, by our tests, and can be under half the real one."]}, "run_times": {"this_property": ["Our DFT code, r²SCAN single point, 2 runs (4 atoms): 6 s (108 k-points) and 7 s (486 k-points) on 4 vCPUs (AMD EPYC).", "Our DFT code, r²SCAN single point with band energies, 3 runs (4 atoms): from 5 s (108 k-points, bands at 3 k-points) to 8 s (108 k-points, bands at 64 k-points) on 4 vCPUs (AMD EPYC), summing to 20 s.", "Our DFT code, HSE06 single point (4 atoms, 196 k-points): 13 s on 16 vCPUs (AMD EPYC).", "Our DFT code, r²SCAN DFPT Γ-point phonons, permittivity and Born charges with their ground state (4 atoms, 245 k-points, 700-point k-mesh for the density and further k-points of its own for the field's response): 83 s on 4 vCPUs (AMD EPYC).", "pydefect, finite-size charge corrections, 37 runs: 2 to 4 s each on 4 vCPUs (AMD EPYC), summing to 95 s.", "Its runs, timed or not, include those on the perfect crystal, and the semilocal search for the defect's structures."]}}